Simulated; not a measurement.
{"formula": "SnGeO4", "space_group": "Cmmm", "property": "Seebeck coefficient against doping and temperature", "of": {"carriers": "holes"}, "method": {"name": "Boltzmann equation at a constant relaxation time, on r²SCAN's bands with spin–orbit coupling", "program": "The DFT code and BoltzTraP2 26.3.1"}, "notes": ["BoltzTraP2 interpolated the bands from 258 k-points that symmetry leaves distinct, and misses further points near the edges by about 1 meV.", "Each mass is that of one parabolic band with as many holes and the same conductivity or Seebeck coefficient.", "The values without an axis are for grains of all orientations side by side.", "While one sign of carrier conducts, the coefficient depends on how the relaxation time changes with energy, and not on its length. The second set of values has scattering in proportion to the density of states, which in doped crystals missed measurements by more, nearly always falling short, and sometimes had the wrong sign.", "Doping only moves the Fermi level in the static crystal's bands, which is crude at 10²¹ per cm³. Phonon drag and polarons are left out, and whether the crystal can be so doped or so heated isn't calculated.", "The remaining notes are on the crystal's structure and ground state.", "The gap of an oxide of Zn, Cd, In or tetravalent Sn in r²SCAN is often half the real one."], "caution": "Some of these results are doubtful; see the notes after them.", "values": {"net_doping_per_cm3": [1e+18, 1e+19, 1e+20, 1e+21], "seebeck_coefficient_microvolt_per_K": {"300 K": [540, 343, 161, 48], "600 K": [636, 438, 246, 94], "900 K": [696, 498, 303, 136]}, "seebeck_coefficient_with_scattering_by_density_of_states_microvolt_per_K": {"300 K": [484, 289, 115, 17], "600 K": [575, 378, 187, 41], "900 K": [628, 430, 236, 67]}, "seebeck_coefficient_by_axis_microvolt_per_K": {"a": {"300 K": [539, 342, 160, 45], "600 K": [632, 434, 242, 87], "900 K": [688, 490, 296, 124]}, "b": {"300 K": [540, 344, 161, 47], "600 K": [635, 438, 246, 92], "900 K": [694, 496, 301, 132]}, "c": {"300 K": [540, 344, 162, 52], "600 K": [640, 442, 251, 104], "900 K": [708, 510, 316, 153]}}, "conductivity_over_relaxation_time_1e18_per_ohm_m_s": {"300 K": [0.019, 0.19, 1.8, 15], "600 K": [0.017, 0.17, 1.6, 14], "900 K": [0.015, 0.15, 1.5, 13]}, "conductivity_over_relaxation_time_by_axis_1e18_per_ohm_m_s": {"a": {"300 K": [0.021, 0.21, 2.0, 16], "600 K": [0.019, 0.19, 1.8, 15], "900 K": [0.016, 0.16, 1.6, 13]}, "b": {"300 K": [0.02, 0.2, 1.9, 16], "600 K": [0.018, 0.18, 1.8, 15], "900 K": [0.016, 0.16, 1.6, 13]}, "c": {"300 K": [0.015, 0.15, 1.5, 12], "600 K": [0.014, 0.14, 1.4, 12], "900 K": [0.013, 0.13, 1.3, 12]}}, "fermi_level_below_the_valence_band_top_eV": {"300 K": [-0.1, -0.04, 0.04, 0.22], "600 K": [-0.25, -0.13, 0.0, 0.2], "900 K": [-0.44, -0.26, -0.07, 0.17]}, "conductivity_mass_in_electron_masses": {"300 K": [1.5, 1.5, 1.6, 1.9], "600 K": [1.7, 1.7, 1.7, 2.0], "900 K": [1.9, 1.9, 1.9, 2.2]}, "seebeck_mass_in_electron_masses": {"300 K": [1.4, 1.4, 1.5, 1.6], "600 K": [1.5, 1.5, 1.5, 1.7], "900 K": [1.6, 1.6, 1.6, 1.8]}, "highest_power_factor_over_relaxation_time_1e10_W_per_m_K2_s": {"300 K": 4.8, "600 K": 13, "900 K": 23}, "doping_at_that_power_factor_per_cm3": {"300 K": 1e+20, "600 K": 5e+20, "900 K": 1e+21}, "seebeck_coefficient_at_that_power_factor_microvolt_per_K": {"300 K": 138, "600 K": 136, "900 K": 136}, "gap_of_these_bands_eV": 1.84}, "structure": {"cell": {"a": 6.428, "b": 6.544, "c": 3.043}, "sites": [["Sn", "2a", 0, 0, 0], ["Ge", "2c", 0.5, 0, 0.5], ["O", "4h", 0.2084, 0, 0.5], ["O", "4i", 0, 0.3166, 0]], "relaxed_in": "r²SCAN", "starting_structure": "a calculated one from the Open Quantum Materials Database"}, "ground_state": {"method": "r²SCAN", "program": "dft", "energy_above_hull_meV_per_atom": 51, "magnetic_order": "none"}, "notes_on_the_results": {"notes": ["The bands have a gap of 1.84 eV, against a gap of 1.83 eV without spin–orbit coupling.", "Within 0.3 eV of their top, the valence bands have maxima at Γ (one valley).", "The highest power factor is sought among the dopings of 10¹⁷ to 10²¹ per cm³ that give the coefficient the carriers' own sign, and leave the Fermi level within 0.5 eV of the gap. At 900 K it is still rising at one of those limits.", "The remaining notes are on the crystal's structure and ground state.", "The crystal's relaxation began in space group P2/m with 6 atoms in the primitive cell, and ended within 0.03 Å of the higher symmetry of space group Cmmm."], "on_the_method": {"known_error": "In our only tests with gaps over 1 eV in r²SCAN, on three oxides and TiCoSb, whose gaps reach 2.2 eV, it fell short of all 14 measured coefficients, typically by a third."}}, "run_times": {"this_property": ["r²SCAN+SOC single point with band energies, 2 runs (6 atoms, 128 k-points): 7 s (bands at 168 k-points) and 8 s (bands at 62 k-points) on 16 vCPUs (AMD EPYC).", "r²SCAN+SOC single point with band energies (6 atoms, 128 k-points, bands at 48 k-points): 15 s on 4 vCPUs (AMD EPYC).", "BoltzTraP2, band interpolation and Boltzmann transport (6 atoms, 4 bands, 258 irreducible k-points): 7 s on 4 vCPUs (Intel Xeon).", "BoltzTraP2, band interpolation and search for valleys (6 atoms, 4 bands, 258 irreducible k-points): 4 s on 4 vCPUs (Intel Xeon).", "Together these used 5.7 vCPU-minutes."]}}